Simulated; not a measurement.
{"step": "AlClF2* → AlF2* + Cl*", "face": "NiAl(110)", "about": "Part of a network of reactions for the thermal atomic layer deposition of NiAl on itself. The slab was cut from the crystal at rev-vdW-DF2's lattice (a = 2.881 Å), and is 6.2 Å thick, with its lowest 50% of atoms held and Al and Ni outermost. In rev-vdW-DF2 it had the lowest surface energy of 8 endings of 5 low-index faces that aren't polar, each in its smallest cell, at chemical potentials midway between those of the film's equilibria with its two neighbouring solids. In rev-vdW-DF2's tests of this slab with Cl, CO and an adatom, a finer k-mesh than the energies' moved an energy of adsorption by up to 0.02 eV (1.2%), a wider cell (where the site was the same) by 0.01 eV (1.1%), and more held layers by 0.04 eV (2.9%), where the percentages are of those energies' mean size.", "method": "Plane-wave PAW DFT in our DFT code. rev-vdW-DF2 made the structures and vibrations, from starts that learned potentials proposed, and r²SCAN+rVV10, optB88-vdW and RPBE are single points on those structures. optB88-vdW is close kin to rev-vdW-DF2, so their agreement shows little, and RPBE has no dispersion, so it binds large fragments too weakly. A star marks what is adsorbed. Each fragment is alone in its cell on a clean face, where a film that grows is crowded and rough. Energies are electronic, with no zero-point energy unless they say so. The slab is Al32Ni32, with its lowest 32 atoms held, in a cell of 0.94 nm² by 22.5 Å, with a dipole correction. Its k-mesh is 2×2 shifted for structures and 3×3 for energies, which are extrapolated from a Gaussian smearing of 0.2 eV. Each energy had a search for lower electronic states. rev-vdW-DF2's also tested for a magnet, and the other methods have spin only where it found one. Wavenumbers are with the slab held still, so by the reduced mass the stretch of a bond to one of its atoms is too low, by up to about half where that atom is much the lighter. Reactants and products are each at their lowest found, and apart, from runs that aren't among those timed here. Free molecules and solids were relaxed in rev-vdW-DF2 too, in cells and meshes of their own, and each method has one cutoff for them and the slab. Atoms count as bonded within 1.22 times the sum of their covalent radii plus 0.1 Å, and hollows of different stacking aren't told apart.", "search": "The learned potential PET-MAD began 18 scans and 40 guesses with the bonds half made, and refined the lowest, which it also tried at 24 other places. Another learned potential climbed from 32 copies of the lowest tops. DFT tried 3 of the lowest paths, and a lower one may exist. Moves between sites and conformers are taken to be faster than the step. One calculator jumped between all these structures, which is the likely cause of any warning on its trajectory's energy.", "known_errors": ["Against 15 barriers of small molecules on Ru, Rh, Ir and NiAl, derived from measurements (three are those of functionals that match molecular beams, one of them RPBE), the mean absolute error was 0.41 eV (46% of the mean size) in rev-vdW-DF2, 0.50 (55%) in r²SCAN+rVV10, 0.35 (39%) in optB88-vdW and 0.16 (18%) in RPBE. On average rev-vdW-DF2 put the 7 from the gas 0.56 eV (77%) too low, the 5 splittings on the surface 0.29 eV (31%) too low and the 3 recombinations 0.28 eV (22%) too high. In rev-vdW-DF2, 29 differences between them of over 0.2 eV (0.87 on average) were 58% off, and 86% had the right sign. So rev-vdW-DF2 missed our pass mark (0.2 eV and 25%, with differences under 50% off and 85% right in sign). RPBE met it. Trends between faces are barely tested. No measured case had a halogen, a precursor or a large ligand, or was on Mo or a silicide.", "In all 26 whole reactions that were checked against tabulated enthalpies (of metal halides, carbonyls and RuO₄), all four methods put the way from the gaseous precursor to the film too far uphill, by a mean 1.6 to 1.9 eV a molecule (47% to 57% of the mean size). Their spread doesn't show this error, and how it's shared among the steps is unknown.", "A random 162 steps were searched again on PET-MAD alone, about three times as hard and from another seed. In rev-vdW-DF2 its top was over 0.1 eV lower (about 14% of a typical barrier) in 24, and that much higher in 11. Only 10 of the lower ones were converged saddles that lead to the products, and those were at most 0.5 eV lower.", "As a test of the program alone, VASP made r²SCAN+rVV10 single points on the same structures for 1099 steps of smaller fragments without spin. Its barriers differed from our DFT code's by a mean 0.004 eV (0.6% of their mean size), and by at most 0.03."], "outcome": "The top is a saddle that was converged on DFT's forces, with a negative curvature along its mode. DFT relaxations from its two sides gave the structures before and after it. Those could stop at 0.05 eV/Å, so either may be a shelf and no true minimum.", "top_above_the_reactants_eV": {"rev-vdW-DF2": 0.53, "r²SCAN+rVV10": 0.56, "optB88-vdW": 0.61, "RPBE": 0.67, "range": "0.14 eV, 24% of their mean size (0.08 eV without RPBE)"}, "top_above_the_free_molecule_eV": {"rev-vdW-DF2": -1.37, "r²SCAN+rVV10": -1.63, "optB88-vdW": -1.36, "RPBE": -0.48, "range": "1.15 eV, 95% of their mean size (0.27 eV without RPBE)", "signs": "agree"}, "reaction_energy_eV": {"rev-vdW-DF2": 0.42, "r²SCAN+rVV10": 0.4, "optB88-vdW": 0.52, "RPBE": 0.56, "range": "0.16 eV, 34% of their mean size (0.12 eV without RPBE)", "signs": "agree"}, "rates": {"about": "By transition-state theory, at kT/h over the highest in free energy of the top and the two sides, with no tunnelling, diffusion or count of equivalent paths. Where two fragments meet, a constant is per site, and is to be multiplied by both coverages. The adsorbate's atoms vibrate harmonically on a rigid slab, with imaginary modes and those under 50 cm⁻¹ raised to that, which understates the entropy of what is loosely bound.", "°C": [200, 300, 400], "forward": {"rev-vdW-DF2_zero_point_change_to_the_top_eV": -0.02, "rev-vdW-DF2_prefactor_over_the_top_at_300_°C_per_s": "8.1e+12", "log10_rate_constant_per_s": {"rev-vdW-DF2": [7.4, 8.4, 9.1], "r²SCAN+rVV10": [7.2, 8.2, 8.9], "optB88-vdW": [6.6, 7.7, 8.5], "RPBE": [5.9, 7.2, 8.0], "range": [1.5, 1.2, 1.1], "range_without_RPBE": [0.8, 0.7, 0.6]}}, "backward": {"rev-vdW-DF2_zero_point_change_to_the_top_eV": 0.0, "rev-vdW-DF2_prefactor_over_the_top_at_300_°C_per_s": "2.3e+12", "log10_rate_constant_per_s": {"rev-vdW-DF2": [11.2, 11.4, 11.6], "r²SCAN+rVV10": [10.8, 11.1, 11.3], "optB88-vdW": [11.4, 11.6, 11.7], "RPBE": [11.1, 11.4, 11.5], "range": [0.6, 0.5, 0.4], "range_without_RPBE": [0.6, 0.5, 0.4]}}, "from_the_gas": {"about": "Of an ideal gas that is trapped at every collision, and then either leaves or takes this step, on 15 sites a nm².", "collisions_per_site_and_s_at_10_Pa": [8100.0, 7300.0, 6800.0], "log10_chance_per_collision": {"rev-vdW-DF2": [0.0, 0.0, 0.0], "r²SCAN+rVV10": [0.0, 0.0, 0.0], "optB88-vdW": [0.0, 0.0, 0.0], "RPBE": [-0.2, -0.6, -1.0], "range": [0.2, 0.6, 1.0], "range_without_RPBE": [0.0, 0.0, 0.0]}}}, "in_rev-vdW-DF2": {"apart": {"AlClF2*": "Al to 2 Al and 1 Ni; F to 1 Al (×2)", "AlF2*": "Al to 2 Al and 2 Ni; F to 1 Al", "Cl*": "Cl to 1 Al and 2 Ni"}, "along_the_path": {"before": {"eV_against_the_top_on_the_structures_mesh": -0.4, "parting_Al1–Cl2_Å": 2.25, "bonded": "Al to 2 Al and 1 Ni; Cl to 1 Al; F to 1 Al"}, "top": {"eV_against_the_top_on_the_structures_mesh": 0.0, "parting_Al1–Cl2_Å": 3.13, "bonded": "Al to 2 Al and 2 Ni; Cl to 1 Al and 1 Ni; F to 1 Al"}, "after": {"eV_against_the_top_on_the_structures_mesh": -0.01, "parting_Al1–Cl2_Å": 3.42, "bonded": "Al to 2 Al and 2 Ni; Cl to 1 Al and 1 Ni; F to 1 Al"}}, "at_the_top": {"bonds_to_the_slab_Å": {"Al1–Ni(s)": [2.31, 2.62], "Al1–Al(s)": [2.75, 2.96], "Cl2–Al(s)": [2.32], "Cl2–Ni(s)": [2.54], "F4–Al(s)": [1.96]}, "own_bonds_Å": {"Al1–F3": 1.66, "Al1–F4": 1.79}, "bader_charge_e": -0.49, "bader_charges_e": {"Al1": 2.04, "Cl2": -0.71, "F3": -0.87, "F4": -0.95}, "work_function_eV": {"clean": 4.89, "with_it": 5.43}, "d_band_centre_of_the_bonded_atoms_when_clean_eV": -1.53, "largest_move_of_a_slab_atom_Å": 0.18, "wavenumbers_cm-1": "20 70 85 90 117 152 162 213 227 314 544 830", "structure_Å": "Al1 0.00 0.00 1.89; Cl2 2.42 1.99 1.90; F3 0.54 -0.50 3.37; F4 -1.22 1.30 2.08; Al(s) -1.48 1.53 0.15; Al(s) 1.99 -0.99 -0.08; Ni(s) 1.03 1.33 -0.12; Ni(s) -0.53 -0.92 -0.17; Al(s) 3.66 1.42 0.03"}}, "notes": ["No barrier was sought between the gas and its adsorbed state."], "doubts": ["Some of these results are doubtful; see the notes after them."], "notes_on_the_results": {"doubts": ["On a rigid slab the saddle has no imaginary mode, so its lowest one is left out of the rates."]}, "run_times": ["a search for a fragment's poses with the learned potential PET-MAD (68 atoms): 382 s on 16 vCPUs (AMD EPYC).", "a search for a step's saddles with the learned potential PET-MAD (68 atoms): 939 s on 16 vCPUs (AMD EPYC).", "rev-vdW-DF2 search for a saddle and its ends in our DFT code, with the learned potential PET-MAD choosing the steps (68 atoms): 765 s on 16 vCPUs (AMD EPYC).", "rev-vdW-DF2 relaxation of a slab in our DFT code (64 atoms): 23 s on 16 vCPUs (AMD EPYC).", "rev-vdW-DF2 single point on a slab in our DFT code, with a search for lower electronic states, 3 runs (64 to 68 atoms): 11 to 176 s each on 16 vCPUs (AMD EPYC).", "r²SCAN+rVV10 single point on a slab in our DFT code, with a search for lower electronic states, 2 runs (64 to 68 atoms): 71 to 114 s each on 16 vCPUs (AMD EPYC).", "optB88-vdW single point on a slab in our DFT code, with a search for lower electronic states, 2 runs (64 to 68 atoms): 18 to 37 s each on 16 vCPUs (AMD EPYC).", "RPBE single point on a slab in our DFT code, with a search for lower electronic states, 2 runs (64 to 68 atoms): 17 to 31 s each on 16 vCPUs (AMD EPYC).", "searches for saddles and their ends with a learned potential, and not DFT (68 atoms): 20 s on one shared H100.", "rev-vdW-DF2 force constants of an adsorbate by finite differences in our DFT code (68 atoms): 326 s on 16 vCPUs (AMD EPYC)."]}